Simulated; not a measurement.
{"step": "HCN* → CH* + N*", "face": "MnP-type RhSi(011)", "about": "Part of a network of reactions for the thermal atomic layer deposition of RhSi on itself. The slab was cut from the crystal at rev-vdW-DF2's lattice (a = 5.570, b = 3.107, c = 6.393 Å), and is 7.0 Å thick, with its lowest 50% of atoms held and Si outermost. In rev-vdW-DF2 it had the lowest surface energy of 38 endings of 9 low-index faces that aren't polar, each in its smallest cell, at chemical potentials midway between those of the film's equilibria with its two neighbouring solids. In rev-vdW-DF2's tests of this slab with Cl, CO and an adatom, a finer k-mesh than the energies' moved an energy of adsorption by up to 0.02 eV (1.2%), and more held layers by 0.05 eV (3.8%), where the percentages are of those energies' mean size. The film is taken to be this form of the crystal, though it may grow in another, or be amorphous.", "method": "Plane-wave PAW DFT in our DFT code. rev-vdW-DF2 made the structures and vibrations, from starts that learned potentials proposed, and r²SCAN+rVV10, optB88-vdW and RPBE are single points on those structures. optB88-vdW is close kin to rev-vdW-DF2, so their agreement shows little, and RPBE has no dispersion, so it binds large fragments too weakly. A star marks what is adsorbed. Each fragment is alone in its cell on a clean face, where a film that grows is crowded and rough. Energies are electronic, with no zero-point energy unless they say so. The slab is Rh48Si48, with its lowest 48 atoms held, in a cell of 1.58 nm² by 22.5 Å, with a dipole correction. Its k-mesh is 2×2 shifted for structures and 2×2 shifted for energies, which are extrapolated from a Gaussian smearing of 0.2 eV. Each energy had a search for lower electronic states. rev-vdW-DF2's also tested for a magnet, and the other methods have spin only where it found one. Wavenumbers are with the slab held still, so by the reduced mass the stretch of a bond to one of its atoms is too low, by up to about half where that atom is much the lighter. Reactants and products are each at their lowest found, and apart, from runs that aren't among those timed here. Free molecules and solids were relaxed in rev-vdW-DF2 too, in cells and meshes of their own, and each method has one cutoff for them and the slab. Atoms count as bonded within 1.22 times the sum of their covalent radii plus 0.1 Å, and hollows of different stacking aren't told apart.", "search": "The learned potential PET-MAD began 18 scans and 40 guesses with the bonds half made, and refined the lowest, which it also tried at 24 other places. Another learned potential climbed from 32 copies of the lowest tops. DFT tried 2 of the lowest paths, and a lower one may exist. Moves between sites and conformers are taken to be faster than the step. One calculator jumped between all these structures, which is the likely cause of any warning on its trajectory's energy.", "known_errors": ["Against 15 barriers of small molecules on Ru, Rh, Ir and NiAl, derived from measurements (three are those of functionals that match molecular beams, one of them RPBE), the mean absolute error was 0.41 eV (46% of the mean size) in rev-vdW-DF2, 0.50 (55%) in r²SCAN+rVV10, 0.35 (39%) in optB88-vdW and 0.16 (18%) in RPBE. On average rev-vdW-DF2 put the 7 from the gas 0.56 eV (77%) too low, the 5 splittings on the surface 0.29 eV (31%) too low and the 3 recombinations 0.28 eV (22%) too high. In rev-vdW-DF2, 29 differences between them of over 0.2 eV (0.87 on average) were 58% off, and 86% had the right sign. So rev-vdW-DF2 missed our pass mark (0.2 eV and 25%, with differences under 50% off and 85% right in sign). RPBE met it. Trends between faces are barely tested. No measured case had a halogen, a precursor or a large ligand, or was on Mo or a silicide.", "A random 162 steps were searched again on PET-MAD alone, about three times as hard and from another seed. In rev-vdW-DF2 its top was over 0.1 eV lower (about 14% of a typical barrier) in 24, and that much higher in 11. Only 10 of the lower ones were converged saddles that lead to the products, and those were at most 0.5 eV lower.", "As a test of the program alone, VASP made r²SCAN+rVV10 single points on the same structures for 1099 steps of smaller fragments without spin. Its barriers differed from our DFT code's by a mean 0.004 eV (0.6% of their mean size), and by at most 0.03."], "outcome": "The top is a saddle that was converged on DFT's forces, with a negative curvature along its mode. DFT relaxations from its two sides gave the structures before and after it. Those could stop at 0.05 eV/Å, so either may be a shelf and no true minimum.", "top_above_the_reactants_eV": {"rev-vdW-DF2": 2.28, "r²SCAN+rVV10": 2.43, "optB88-vdW": 2.26, "RPBE": 2.44, "range": "0.18 eV, 8% of their mean size (0.17 eV without RPBE)"}, "top_above_the_free_molecule_eV": {"rev-vdW-DF2": 1.23, "r²SCAN+rVV10": 1.26, "optB88-vdW": 1.26, "RPBE": 1.97, "range": "0.74 eV, 52% of their mean size (0.03 eV without RPBE)", "signs": "agree"}, "reaction_energy_eV": {"rev-vdW-DF2": 1.34, "r²SCAN+rVV10": 1.37, "optB88-vdW": 1.37, "RPBE": 1.39, "range": "0.05 eV, 4% of their mean size (0.03 eV without RPBE)", "signs": "agree"}, "rates": {"about": "By transition-state theory, at kT/h over the highest in free energy of the top and the two sides, with no tunnelling, diffusion or count of equivalent paths. Where two fragments meet, a constant is per site, and is to be multiplied by both coverages. The adsorbate's atoms vibrate harmonically on a rigid slab, with imaginary modes and those under 50 cm⁻¹ raised to that, which understates the entropy of what is loosely bound.", "°C": [200, 300, 400], "forward": {"rev-vdW-DF2_zero_point_change_to_the_top_eV": -0.06, "rev-vdW-DF2_prefactor_over_the_top_at_300_°C_per_s": "3.8e+12", "log10_rate_constant_per_s": {"rev-vdW-DF2": [-11.1, -7.0, -4.0], "r²SCAN+rVV10": [-12.8, -8.3, -5.2], "optB88-vdW": [-11.0, -6.8, -3.9], "RPBE": [-12.9, -8.4, -5.3], "range": [1.9, 1.6, 1.4], "range_without_RPBE": [1.8, 1.5, 1.3]}}, "backward": {"rev-vdW-DF2_zero_point_change_to_the_top_eV": 0.01, "rev-vdW-DF2_prefactor_over_the_top_at_300_°C_per_s": "5.2e+12", "log10_rate_constant_per_s": {"rev-vdW-DF2": [2.6, 4.4, 5.7], "r²SCAN+rVV10": [1.3, 3.3, 4.7], "optB88-vdW": [3.1, 4.8, 6.0], "RPBE": [1.3, 3.3, 4.7], "range": [1.8, 1.5, 1.3], "range_without_RPBE": [1.8, 1.5, 1.3]}}, "from_the_gas": {"about": "Of an ideal gas that is trapped at every collision, and then either leaves or takes this step, on 15 sites a nm².", "collisions_per_site_and_s_at_10_Pa": [16000.0, 14000.0, 13000.0], "log10_chance_per_collision": {"rev-vdW-DF2": [-17.3, -14.9, -13.3], "r²SCAN+rVV10": [-17.6, -15.2, -13.5], "optB88-vdW": [-17.6, -15.2, -13.5], "RPBE": [-25.1, -21.4, -18.8], "range": [7.8, 6.5, 5.5], "range_without_RPBE": [0.3, 0.3, 0.2]}}}, "in_rev-vdW-DF2": {"apart": {"HCN*": "C to 1 Rh and 1 Si; N to 1 Si", "CH*": "C to 2 Rh and 2 Si", "N*": "N to 2 Rh and 2 Si"}, "along_the_path": {"before": {"eV_against_the_top_on_the_structures_mesh": -1.4, "parting_C1–N3_Å": 1.36, "bonded": "C to 1 Rh and 1 Si; N to 2 Rh and 1 Si"}, "top": {"eV_against_the_top_on_the_structures_mesh": 0.0, "parting_C1–N3_Å": 2.01, "bonded": "C to 2 Rh and 1 Si; N to 2 Rh and 1 Si"}, "after": {"eV_against_the_top_on_the_structures_mesh": -0.24, "parting_C1–N3_Å": 2.53, "bonded": "C to 2 Rh and 1 Si; N to 2 Rh and 1 Si"}}, "at_the_top": {"bonds_to_the_slab_Å": {"C1–Si(s)": [1.82], "C1–Rh(s)": [2.06, 2.35], "N3–Si(s)": [1.71], "N3–Rh(s)": [2.15, 2.23]}, "own_bonds_Å": {"C1–H2": 1.09}, "bader_charge_e": -2.04, "bader_charges_e": {"C1": -0.83, "H2": 0.1, "N3": -1.31}, "work_function_eV": {"clean": 4.84, "with_it": 4.84}, "d_band_centre_of_the_bonded_atoms_when_clean_eV": -2.07, "largest_move_of_a_slab_atom_Å": 0.6, "wavenumbers_cm-1": "395i 254 368 460 609 617 756 869 3092", "structure_Å": "C1 0.00 0.00 0.92; H2 -0.53 0.44 1.77; N3 -0.49 -1.95 1.01; Rh(s) -0.94 -0.78 -0.74; Rh(s) 0.59 1.71 -0.58; Si(s) 1.70 -0.48 0.44; Rh(s) 1.07 -2.65 -0.43; Si(s) -1.33 -3.21 0.23"}}, "notes": ["No barrier was sought between the gas and its adsorbed state."], "run_times": ["a search for a fragment's poses with the learned potential PET-MAD (99 atoms): 202 s on 16 vCPUs (AMD EPYC).", "a search for a step's saddles with the learned potential PET-MAD (99 atoms): 947 s on 16 vCPUs (Intel Xeon).", "rev-vdW-DF2 search for a saddle and its ends in our DFT code, with the learned potential PET-MAD choosing the steps (99 atoms): 1,765 s on 16 vCPUs (Intel Xeon).", "rev-vdW-DF2 relaxation of a slab in our DFT code (96 atoms): 34 s on 16 vCPUs (AMD EPYC).", "rev-vdW-DF2 single point on a slab in our DFT code, with a search for lower electronic states, 3 runs (96 to 99 atoms): 20 to 297 s each on 16 vCPUs (AMD EPYC).", "r²SCAN+rVV10 single point on a slab in our DFT code, with a search for lower electronic states, 2 runs (96 to 99 atoms): 98 to 137 s each on 16 vCPUs (AMD EPYC).", "optB88-vdW single point on a slab in our DFT code, with a search for lower electronic states, 2 runs (96 to 99 atoms): 34 to 36 s each on 16 vCPUs (AMD EPYC).", "RPBE single point on a slab in our DFT code, with a search for lower electronic states, 2 runs (96 to 99 atoms): 19 to 151 s each on 16 vCPUs (AMD EPYC, Intel Xeon).", "searches for saddles and their ends with a learned potential, and not DFT (99 atoms): 28 s on one shared H100.", "rev-vdW-DF2 force constants of an adsorbate by finite differences in our DFT code (99 atoms): 300 s on 16 vCPUs (AMD EPYC)."]}